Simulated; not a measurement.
{"formula": "Ti12ZnIn3", "space_group": "P4/mmm", "property": "a calculation that gave no result", "of": {"calculation": "the spins' linear response", "settings": {"transition": "Curie", "functional": "r2SCAN"}}, "method": {"name": "the spins' linear response, for the crystal as relaxed in r²SCAN", "program": "dft"}, "notes": ["The remaining notes are on the crystal's structure and ground state.", "r²SCAN can give a metal moments that are too large, or that the real one lacks, and can choose the wrong order."], "structure": {"cell": {"a": 4.182, "c": 16.628}, "sites": [["Ti", "1a", 0, 0, 0], ["Ti", "1b", 0, 0, 0.5], ["Ti", "2g", 0, 0, 0.2433], ["Ti", "4i", 0, 0.5, 0.1163], ["Ti", "4i", 0, 0.5, 0.3719], ["Zn", "1c", 0.5, 0.5, 0], ["In", "1d", 0.5, 0.5, 0.5], ["In", "2h", 0.5, 0.5, 0.2445]], "relaxed_in": "r²SCAN", "starting_structure": "a calculated one from the Alexandria database"}, "ground_state": {"method": "r²SCAN", "program": "dft", "energy_above_hull_meV_per_atom": 14, "magnetic_order": "ferromagnetic"}, "notes_on_the_results": {"notes": ["The calculation in r²SCAN gave no ordering temperature. The order doesn't hold on the finer mesh, since some of its spins turn over, so there are no values."]}, "run_times": {"this_calculation": ["r²SCAN single point (16 atoms, 50 k-points, spin-polarised, light settings): 23 s on 4 vCPUs (AMD EPYC).", "r²SCAN single point with exchange couplings (16 atoms, 288 k-points, spin-polarised): 62 min on 16 vCPUs (AMD EPYC).", "Together these used 17 vCPU-hours."]}}